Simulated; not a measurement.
{"formula": "Co2SiO4", "space_group": "Fd-3m", "property": "band gap", "method": {"name": "HSE06, without phonons or spin–orbit coupling", "program": "dft", "known_error": "In our tests on 44 magnetic insulators of 3d metals, HSE06 missed the measured gap, mostly an edge of absorption, by 0.7 eV on average, and was usually too wide."}, "notes": ["Excitations within a partly filled d shell can absorb light far below this gap.", "The remaining notes are on the crystal's structure and ground state.", "r²SCAN+U can choose the wrong magnetic order, or give one to a crystal that really has none."], "caution": "The crystal's structure or ground state is in some doubt; see the notes after the results.", "values": {"band_gap_eV": 3.63, "gap_type": "direct", "valence_top_at": "Γ", "conduction_bottom_at": "Γ", "least_direct_gap_eV": 3.63, "sizes_of_the_largest_moments_within_atomic_spheres_μB": {"Co": 2.64, "O": 0.11}}, "measured": ["Measured on Co2SiO4 (orthorhombic, Pnma): ordered moment 3.3 μB (for Co, 4.2 K).", "Measured on Co2SiO4 (Pnma): ordered moment 3.35 μB (single crystal, for Co, 2.5 K, Co2 (4c) site, neutron diffraction)."], "structure": {"origin_choice": 2, "cell": {"a": 8.152}, "sites": [["Co", "16c", 0, 0, 0], ["Si", "8b", 0.375, 0.375, 0.375], ["O", "32e", 0.2578, 0.2578, 0.2578]], "relaxed_in": "r²SCAN+U (U = 2.3 eV on Co)", "starting_structure": "a calculated one from the Materials Project"}, "ground_state": {"method": "r²SCAN+U", "program": "dft", "energy_above_hull_meV_per_atom": 25, "band_gap_eV": 2.61, "magnetic_order": "ferromagnetic", "kind_of_order_is_decided_in_this_method": false}, "notes_on_the_results": {"notes": ["Both edges belong to the minority spin.", "The remaining notes are on the crystal's structure and ground state.", "The crystal lies 25 meV per atom above another structure of this formula, one from the Materials Project in space group Pnma.", "The magnetic order is undecided, since the lowest states are too close to rank with confidence.", "The gap depends on the order: in r²SCAN+U and on the same k-points, another state, with opposed spins and no net moment, has a gap that is 0.07 eV wider."]}, "run_times": {"this_property": ["HSE06 single point with band energies (14 atoms, 60 k-points, bands at 5 k-points, spin-polarised): 53 s on 16 vCPUs (AMD EPYC)."]}}